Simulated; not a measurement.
{"formula": "FeAl2", "space_group": "I4/mmm", "property": "electric field gradients and quadrupole couplings", "method": {"name": "r²SCAN", "program": "dft", "known_error": "In our tests on 74 crystals, none a known magnet or with a U, 83 quadrupole couplings lay typically 10% from the measured ones, but small ones can be far off, and in four salts with nearly degenerate d orbitals Fe's Mössbauer splittings were mostly 1.6 to 3 times too large."}, "notes": ["The gradients are for atoms at rest. Vzz is the tensor's principal value of largest size. A coupling is the size of eQVzz/h, for the isotope's tabulated quadrupole moment Q (Stone, IAEA, INDC(NDS)-0833, 2021).", "The gradients are those of the magnetic state, whose order, uneven filling of the orbitals or slight distortion can give a site a gradient or an asymmetry that the structure's symmetry forbids. Where it makes a site's atoms differ, the largest is given. An NQR line leaves out the hyperfine field of that order, which would split it.", "The remaining notes are on the crystal's structure and ground state.", "r²SCAN can give a metal moments that are too large, or that the real one lacks, and can choose the wrong order."], "caution": "Some of these results are doubtful; see the notes after them.", "values": {"sites": {"Fe": {"Vzz_1e21_V_per_m2": -3.11, "asymmetry": 0.04}, "Al": {"Vzz_1e21_V_per_m2": -0.55, "asymmetry": 0.13, "Vzz_axis": "along c (towards a neighbouring Al)", "isotope": "27Al", "quadrupole_coupling_size_MHz": 1.93, "highest_NQR_line_MHz": 0.579}}}, "structure": {"cell": {"a": 2.998, "c": 8.444}, "sites": [["Fe", "2a", 0, 0, 0], ["Al", "4e", 0, 0, 0.3462]], "relaxed_in": "r²SCAN", "starting_structure": "a calculated one, made by putting other elements into a structure from the Materials Project or the Crystallography Open Database and relaxing it with the learned potential PET-OMat"}, "ground_state": {"method": "r²SCAN", "program": "dft", "energy_above_hull_meV_per_atom": 0, "magnetic_order": "antiferromagnetic"}, "notes_on_the_results": {"notes": ["By Löwdin's projections, Al's p orbital along the axis of Vzz holds 0.80 electrons, and the two across it 0.75 each on average. These counts move charge from anions to cations, so they compare only between sites with like neighbours, and to about 0.03 electron. In our tests an imbalance of under 0.2 electron followed the gradient poorly.", "At Fe, a coarser mesh of k-points may change the gradient by up to a quarter, or by 0.04 × 10²¹ V/m² where it is small.", "The remaining notes are on the crystal's structure and ground state.", "Learned potentials relaxed some other structures of this formula and put them higher, and DFT didn't calculate them, so one may still be lower."]}, "run_times": {"this_property": ["r²SCAN single point with electric field gradients, 2 runs (6 atoms, spin-polarised): 15 s (2,430 k-points) and 32 s (5,096 k-points) on 16 vCPUs.", "r²SCAN single point (6 atoms, 1,152 k-points, spin-polarised): 28 s on 4 vCPUs (AMD EPYC).", "Together these used 14 vCPU-minutes."]}}